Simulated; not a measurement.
{"series": "On GaF₃(01-12) at its fivefold site, M(CH₃)₃ hands one CH₃ to one Ga atom, and leaves with one of the surface's halogen atoms", "what_changes": "the central atom M", "about": "These values are gathered from the members' own records, and the series may have further members that aren't given here. A pair of members is compared in the methods that have both. The methods disagree on it if two put it in opposite orders, each by more than any stated margin, and it's otherwise too close to tell if one is within that margin. Signs are counted likewise. A percentage is null where the mean size is within the margin. Agreement between methods doesn't show that they're right.", "quantities": [{"quantity": "the largest rise on the whole way from the reactants to the products, any desorption included, in eV", "methods_and_checks": ["A model of a step in thermal atomic layer etching. Materials and reagents are varied systematically, so this pair needn't be a known or workable etch. A star marks what is bound to the surface. Each gas is the one written molecule, though some would condense or form dimers, as those of Al and Ga do strongly. Plane-wave PAW DFT on slabs in the DFT code, with no zero-point terms. A learned potential proposed the structures, r²SCAN+rVV10 converged them, and any other method is a single point on those. This sort missed our check against the temperatures at which chlorosilanes begin to exchange Cl for F on fluoride powders, which tests only an order. Over 14 cases, the path's highest point over the free reagent in r²SCAN+rVV10 put 16 of 22 like pairs (73%) in the measured order, where the mark was 75% and chance gives 50%. No other reagent or sort of surface was tested. Si(CH₃)₄, which doesn't react, lay above SiCl₄ on 5 of the 5 fluorides that have both values, where the mark was 5 of 6. No single step's measured barrier was found. RPBE has no dispersion term, so can put a state that dispersion binds, as it does a large adsorbed molecule, far too high. The methods' agreement is therefore also counted without it. A search with twice the effort and another seed led DFT to a highest saddle or a product over 0.1 eV lower in 8 of 28 repeated cases (by up to 1.19 eV), and to another sort of outcome in 3. On bare oxides alone, it found a lower one in 4 of 7. "], "members": [{"member": "Al", "note": "F* + Al(CH₃)₃ → CH₃* + AlF(CH₃)₂. Al goes to a bridging F of the same Ga atom. A path with no barrier was found. The rise from the adsorbed complex is unknown."}, {"member": "B", "note": "F* + B(CH₃)₃ → CH₃* + BF(CH₃)₂. B goes to a terminal F that isn't bonded to that Ga atom. In r²SCAN+rVV10 this path's own products lie 0.6 eV above the saddle. In r²SCAN+rVV10 it is the leaving molecule's desorption (with any later settling of the surface), after the exchange, from the most strongly bound state that a separate search found, into which no path was calculated. Along the path alone it's 1.16 eV. Its own record lists a doubt.", "r²SCAN+rVV10": 1.52, "HSE06-D3(BJ)": 1.28, "rev-vdW-DF2": 1.18, "RPBE": 0.67, "ωB97M-V": 1.45}, {"member": "Ga", "note": "F* + Ga(CH₃)₃ → CH₃* + GaF(CH₃)₂. Ga goes to a terminal F that isn't bonded to that Ga atom. In r²SCAN+rVV10 it is the leaving molecule's desorption (with any later settling of the surface), after the exchange, from the most strongly bound state that a separate search found, into which no path was calculated. Along the path alone it's 2.30 eV. No saddle was found on its path.", "r²SCAN+rVV10": 2.85, "HSE06-D3(BJ)": 2.63, "rev-vdW-DF2": 2.4, "RPBE": 1.47, "ωB97M-V": 2.76}, {"member": "In", "note": "F* + In(CH₃)₃ → CH₃* + InF(CH₃)₂. In goes to a terminal F that isn't bonded to that Ga atom. In r²SCAN+rVV10 it is the leaving molecule's desorption (with any later settling of the surface), after the exchange, from the most strongly bound state that a separate search found, into which no path was calculated. Along the path alone it's 2.83 eV. No saddle was found on its path.", "r²SCAN+rVV10": 3.06, "HSE06-D3(BJ)": 2.79, "rev-vdW-DF2": 2.57, "RPBE": 1.42, "ωB97M-V": 2.97}], "agreement": {"margin": 0.03, "all methods but RPBE": {"on_each_member's_sign": {"agree": 3, "disagree": 0}, "on_each_pair's_order": {"agree": 3, "disagree": 0}}, "all methods": {"on_each_member's_sign": {"agree": 3, "disagree": 0}, "on_each_pair's_order": {"agree": 2, "disagree": 1}}, "HSE06-D3(BJ) against r²SCAN+rVV10": {"on_each_member's_sign": {"agree": 3, "disagree": 0}, "on_each_pair's_order": {"agree": 3, "disagree": 0}, "mean_difference": -0.243, "mean_absolute_difference_as_percent_of_the_mean_size": 9.8, "mean_absolute_difference_in_changes_between_members_as_percent_of_their_mean_size": 3.2}, "rev-vdW-DF2 against r²SCAN+rVV10": {"on_each_member's_sign": {"agree": 3, "disagree": 0}, "on_each_pair's_order": {"agree": 3, "disagree": 0}, "mean_difference": -0.427, "mean_absolute_difference_as_percent_of_the_mean_size": 17.2, "mean_absolute_difference_in_changes_between_members_as_percent_of_their_mean_size": 9.7}, "ωB97M-V against r²SCAN+rVV10": {"on_each_member's_sign": {"agree": 3, "disagree": 0}, "on_each_pair's_order": {"agree": 3, "disagree": 0}, "mean_difference": -0.0833, "mean_absolute_difference_as_percent_of_the_mean_size": 3.4, "mean_absolute_difference_in_changes_between_members_as_percent_of_their_mean_size": 1.3}, "RPBE against r²SCAN+rVV10": {"on_each_member's_sign": {"agree": 3, "disagree": 0}, "on_each_pair's_order": {"agree": 2, "disagree": 1}, "mean_difference": -1.29, "mean_absolute_difference_as_percent_of_the_mean_size": 52.1, "mean_absolute_difference_in_changes_between_members_as_percent_of_their_mean_size": 51.3}}}, {"quantity": "the adsorption energy, in eV", "methods_and_checks": ["A model of a step in thermal atomic layer etching. Materials and reagents are varied systematically, so this pair needn't be a known or workable etch. A star marks what is bound to the surface. Each gas is the one written molecule, though some would condense or form dimers, as those of Al and Ga do strongly. Plane-wave PAW DFT on slabs in the DFT code, with no zero-point terms. A learned potential proposed the structures, r²SCAN+rVV10 converged them, and any other method is a single point on those. This sort missed our check against the temperatures at which chlorosilanes begin to exchange Cl for F on fluoride powders, which tests only an order. Over 14 cases, the path's highest point over the free reagent in r²SCAN+rVV10 put 16 of 22 like pairs (73%) in the measured order, where the mark was 75% and chance gives 50%. No other reagent or sort of surface was tested. Si(CH₃)₄, which doesn't react, lay above SiCl₄ on 5 of the 5 fluorides that have both values, where the mark was 5 of 6. No single step's measured barrier was found. RPBE has no dispersion term, so can put a state that dispersion binds, as it does a large adsorbed molecule, far too high. The methods' agreement is therefore also counted without it. A search with twice the effort and another seed led DFT to a highest saddle or a product over 0.1 eV lower in 8 of 28 repeated cases (by up to 1.19 eV), and to another sort of outcome in 3. On bare oxides alone, it found a lower one in 4 of 7. "], "members": [{"member": "Al", "note": "F* + Al(CH₃)₃ → CH₃* + AlF(CH₃)₂. The gas is bound as an adduct, by its Al to the surface's F. A ligand has all but passed to the surface. Its own record lists a doubt.", "r²SCAN+rVV10": -2.54, "HSE06-D3(BJ)": -2.38, "rev-vdW-DF2": -2.24, "RPBE": -1.2, "ωB97M-V": -2.47}, {"member": "B", "note": "F* + B(CH₃)₃ → CH₃* + BF(CH₃)₂. Its own record lists a doubt.", "r²SCAN+rVV10": -0.82, "HSE06-D3(BJ)": -0.65, "rev-vdW-DF2": -0.59, "RPBE": 0.27, "ωB97M-V": -0.74}], "agreement": {"margin": 0.03, "all methods but RPBE": {"on_each_member's_sign": {"agree": 2, "disagree": 0}, "on_each_pair's_order": {"agree": 1, "disagree": 0}}, "all methods": {"on_each_member's_sign": {"agree": 1, "disagree": 1}, "on_each_pair's_order": {"agree": 1, "disagree": 0}}, "HSE06-D3(BJ) against r²SCAN+rVV10": {"on_each_member's_sign": {"agree": 2, "disagree": 0}, "on_each_pair's_order": {"agree": 1, "disagree": 0}, "mean_difference": 0.165, "mean_absolute_difference_as_percent_of_the_mean_size": 9.8, "mean_absolute_difference_in_changes_between_members_as_percent_of_their_mean_size": 0.6}, "rev-vdW-DF2 against r²SCAN+rVV10": {"on_each_member's_sign": {"agree": 2, "disagree": 0}, "on_each_pair's_order": {"agree": 1, "disagree": 0}, "mean_difference": 0.265, "mean_absolute_difference_as_percent_of_the_mean_size": 15.8, "mean_absolute_difference_in_changes_between_members_as_percent_of_their_mean_size": 4.1}, "ωB97M-V against r²SCAN+rVV10": {"on_each_member's_sign": {"agree": 2, "disagree": 0}, "on_each_pair's_order": {"agree": 1, "disagree": 0}, "mean_difference": 0.075, "mean_absolute_difference_as_percent_of_the_mean_size": 4.5, "mean_absolute_difference_in_changes_between_members_as_percent_of_their_mean_size": 0.6}, "RPBE against r²SCAN+rVV10": {"on_each_member's_sign": {"agree": 1, "disagree": 1}, "on_each_pair's_order": {"agree": 1, "disagree": 0}, "mean_difference": 1.21, "mean_absolute_difference_as_percent_of_the_mean_size": 72.3, "mean_absolute_difference_in_changes_between_members_as_percent_of_their_mean_size": 14.5}}}, {"quantity": "the reaction energy, in eV", "methods_and_checks": ["A model of a step in thermal atomic layer etching. Materials and reagents are varied systematically, so this pair needn't be a known or workable etch. A star marks what is bound to the surface. Each gas is the one written molecule, though some would condense or form dimers, as those of Al and Ga do strongly. Plane-wave PAW DFT on slabs in the DFT code, with no zero-point terms. A learned potential proposed the structures, r²SCAN+rVV10 converged them, and any other method is a single point on those. This sort missed our check against the temperatures at which chlorosilanes begin to exchange Cl for F on fluoride powders, which tests only an order. Over 14 cases, the path's highest point over the free reagent in r²SCAN+rVV10 put 16 of 22 like pairs (73%) in the measured order, where the mark was 75% and chance gives 50%. No other reagent or sort of surface was tested. Si(CH₃)₄, which doesn't react, lay above SiCl₄ on 5 of the 5 fluorides that have both values, where the mark was 5 of 6. No single step's measured barrier was found. RPBE has no dispersion term, so can put a state that dispersion binds, as it does a large adsorbed molecule, far too high. The methods' agreement is therefore also counted without it. A search with twice the effort and another seed led DFT to a highest saddle or a product over 0.1 eV lower in 8 of 28 repeated cases (by up to 1.19 eV), and to another sort of outcome in 3. On bare oxides alone, it found a lower one in 4 of 7. "], "members": [{"member": "Al", "note": "F* + Al(CH₃)₃ → CH₃* + AlF(CH₃)₂. Its own record lists a doubt.", "r²SCAN+rVV10": -0.55, "HSE06-D3(BJ)": -0.52, "rev-vdW-DF2": -0.71, "RPBE": -0.48, "ωB97M-V": -0.59}, {"member": "B", "note": "F* + B(CH₃)₃ → CH₃* + BF(CH₃)₂. Its own record lists a doubt.", "r²SCAN+rVV10": -0.03, "HSE06-D3(BJ)": -0.04, "rev-vdW-DF2": -0.17, "RPBE": 0.02, "ωB97M-V": -0.08}, {"member": "Ga", "note": "F* + Ga(CH₃)₃ → CH₃* + GaF(CH₃)₂.", "r²SCAN+rVV10": 0.21, "HSE06-D3(BJ)": 0.23, "rev-vdW-DF2": 0.04, "RPBE": 0.24, "ωB97M-V": 0.19}, {"member": "In", "note": "F* + In(CH₃)₃ → CH₃* + InF(CH₃)₂.", "r²SCAN+rVV10": 0.24, "HSE06-D3(BJ)": 0.3, "rev-vdW-DF2": 0.05, "RPBE": 0.24, "ωB97M-V": 0.27}], "agreement": {"margin": 0.03, "all methods but RPBE": {"on_each_member's_sign": {"agree": 3, "disagree": 0, "too_close_to_tell": 1}, "on_each_pair's_order": {"agree": 5, "disagree": 0, "too_close_to_tell": 1}}, "all methods": {"on_each_member's_sign": {"agree": 3, "disagree": 0, "too_close_to_tell": 1}, "on_each_pair's_order": {"agree": 5, "disagree": 0, "too_close_to_tell": 1}}, "HSE06-D3(BJ) against r²SCAN+rVV10": {"on_each_member's_sign": {"agree": 3, "disagree": 0, "too_close_to_tell": 1}, "on_each_pair's_order": {"agree": 5, "disagree": 0, "too_close_to_tell": 1}, "mean_difference": 0.025, "mean_absolute_difference_as_percent_of_the_mean_size": 11.7, "mean_absolute_difference_in_changes_between_members_as_percent_of_their_mean_size": 8.4}, "rev-vdW-DF2 against r²SCAN+rVV10": {"on_each_member's_sign": {"agree": 3, "disagree": 0, "too_close_to_tell": 1}, "on_each_pair's_order": {"agree": 5, "disagree": 0, "too_close_to_tell": 1}, "mean_difference": -0.165, "mean_absolute_difference_as_percent_of_the_mean_size": 64.1, "mean_absolute_difference_in_changes_between_members_as_percent_of_their_mean_size": 6.1}, "ωB97M-V against r²SCAN+rVV10": {"on_each_member's_sign": {"agree": 3, "disagree": 0, "too_close_to_tell": 1}, "on_each_pair's_order": {"agree": 5, "disagree": 0, "too_close_to_tell": 1}, "mean_difference": -0.02, "mean_absolute_difference_as_percent_of_the_mean_size": 13.6, "mean_absolute_difference_in_changes_between_members_as_percent_of_their_mean_size": 10.0}, "RPBE against r²SCAN+rVV10": {"on_each_member's_sign": {"agree": 3, "disagree": 0, "too_close_to_tell": 1}, "on_each_pair's_order": {"agree": 5, "disagree": 0, "too_close_to_tell": 1}, "mean_difference": 0.0375, "mean_absolute_difference_as_percent_of_the_mean_size": 14.6, "mean_absolute_difference_in_changes_between_members_as_percent_of_their_mean_size": 8.8}}}]}